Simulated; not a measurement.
{"series": "Core levels after adsorption of SiH(NMe2)3 on α-Al₂O₃(0001)", "what_changes": "how the surface is ended", "about": "These values are gathered from the members' own records, and the series may have further members that aren't given here. A pair of members is compared in the methods that have both. The methods disagree on it if two put it in opposite orders, each by more than any stated margin, and it's otherwise too close to tell if one is within that margin. Signs are counted likewise. A percentage is null where the mean size is within the margin. Agreement between methods doesn't show that they're right.", "quantities": [{"quantity": "Si 2p3/2 binding energy from the clean face's vacuum level, in eV", "methods_and_checks": ["Plane-wave PAW DFT in VASP 6.6.1, as the difference of total energies with and without a core hole, corrected on a surface for the hole's periodic images. Each functional takes the same structure, which r²SCAN+rVV10 in our DFT code relaxed, mostly from a learned potential's proposal. Each element's binding energies are tied to one measured line, so the functionals' agreement on their size shows little, and it's their changes between members that test them. The runs have a frozen core, and on our test molecules r²SCAN's 2p shifts of Al, Si, P and S were on average 6 to 7% larger than all-electron PySCF's, by up to 0.6 eV, and some metals' were off by as large a share or more. A small shift whose initial- and final-state parts nearly cancel can be off by a larger one. A member with unlike atoms of an element gives the sort that its note names. Unless the quantity names an element, that atom can be of another element from one member to the next, as the one that binds comes first. Outside metals each face has its own zero, its vacuum level, so a change of binding energy between faces includes that of their potentials, and spectra wouldn't show it as it stands. Members can differ in their site and coverage, and their own records have the known errors."], "members": [{"member": "bare α-Al₂O₃(0001)", "note": "2p3/2 of Si in SiH(NMe2)3, bonded to H and 3 N; its sort is unchecked against measurements", "r²SCAN": 107.97, "HSE06": 108.07, "PBEsol": 107.86}, {"member": "hydroxylated α-Al₂O₃(0001), with 15.3 bridging OH per nm²", "note": "2p3/2 of Si in SiH(NMe2)3 (which has no bond to the surface), bonded to H and 3 N; its sort is unchecked against measurements", "r²SCAN": 105.35, "HSE06": 105.38, "PBEsol": 105.28}], "agreement": {"margin": 0.1, "all methods": {"on_each_member's_sign": {"agree": 2, "disagree": 0}, "on_each_pair's_order": {"agree": 1, "disagree": 0}}, "HSE06 against r²SCAN": {"on_each_member's_sign": {"agree": 2, "disagree": 0}, "on_each_pair's_order": {"agree": 1, "disagree": 0}, "mean_difference": 0.065, "mean_absolute_difference_as_percent_of_the_mean_size": 0.1, "mean_absolute_difference_in_changes_between_members_as_percent_of_their_mean_size": 2.7}, "PBEsol against r²SCAN": {"on_each_member's_sign": {"agree": 2, "disagree": 0}, "on_each_pair's_order": {"agree": 1, "disagree": 0}, "mean_difference": -0.09, "mean_absolute_difference_as_percent_of_the_mean_size": 0.1, "mean_absolute_difference_in_changes_between_members_as_percent_of_their_mean_size": 1.5}}}, {"quantity": "shift from free SiH(NMe2)3's Si bonded to H and 3 N, in eV", "methods_and_checks": ["Plane-wave PAW DFT in VASP 6.6.1, as the difference of total energies with and without a core hole, corrected on a surface for the hole's periodic images. Each functional takes the same structure, which r²SCAN+rVV10 in our DFT code relaxed, mostly from a learned potential's proposal. Each element's binding energies are tied to one measured line, so the functionals' agreement on their size shows little, and it's their changes between members that test them. The runs have a frozen core, and on our test molecules r²SCAN's 2p shifts of Al, Si, P and S were on average 6 to 7% larger than all-electron PySCF's, by up to 0.6 eV, and some metals' were off by as large a share or more. A small shift whose initial- and final-state parts nearly cancel can be off by a larger one. A member with unlike atoms of an element gives the sort that its note names. Unless the quantity names an element, that atom can be of another element from one member to the next, as the one that binds comes first. Outside metals each face has its own zero, its vacuum level, so a change of binding energy between faces includes that of their potentials, and spectra wouldn't show it as it stands. Members can differ in their site and coverage, and their own records have the known errors."], "members": [{"member": "bare α-Al₂O₃(0001)", "note": "2p3/2 of Si in SiH(NMe2)3, bonded to H and 3 N; counted from free SiH(NMe2)3's Si bonded to H and 3 N; its sort is unchecked against measurements", "r²SCAN": 1.81, "HSE06": 1.86, "PBEsol": 1.78}, {"member": "hydroxylated α-Al₂O₃(0001), with 15.3 bridging OH per nm²", "note": "2p3/2 of Si in SiH(NMe2)3 (which has no bond to the surface), bonded to H and 3 N; counted from free SiH(NMe2)3's Si bonded to H and 3 N; its sort is unchecked against measurements", "r²SCAN": -0.81, "HSE06": -0.83, "PBEsol": -0.81}], "agreement": {"margin": 0.1, "all methods": {"on_each_member's_sign": {"agree": 2, "disagree": 0}, "on_each_pair's_order": {"agree": 1, "disagree": 0}}, "HSE06 against r²SCAN": {"on_each_member's_sign": {"agree": 2, "disagree": 0}, "on_each_pair's_order": {"agree": 1, "disagree": 0}, "mean_difference": 0.015, "mean_absolute_difference_as_percent_of_the_mean_size": 2.7, "mean_absolute_difference_in_changes_between_members_as_percent_of_their_mean_size": 2.7}, "PBEsol against r²SCAN": {"on_each_member's_sign": {"agree": 2, "disagree": 0}, "on_each_pair's_order": {"agree": 1, "disagree": 0}, "mean_difference": -0.015, "mean_absolute_difference_as_percent_of_the_mean_size": 1.1, "mean_absolute_difference_in_changes_between_members_as_percent_of_their_mean_size": 1.1}}}, {"quantity": "N 1s binding energy from the clean face's vacuum level, in eV", "methods_and_checks": ["Plane-wave PAW DFT in VASP 6.6.1, as the difference of total energies with and without a core hole, corrected on a surface for the hole's periodic images. Each functional takes the same structure, which r²SCAN+rVV10 in our DFT code relaxed, mostly from a learned potential's proposal. Each element's binding energies are tied to one measured line, so the functionals' agreement on their size shows little, and it's their changes between members that test them. The runs have a frozen core, and on our test molecules r²SCAN's 2p shifts of Al, Si, P and S were on average 6 to 7% larger than all-electron PySCF's, by up to 0.6 eV, and some metals' were off by as large a share or more. A small shift whose initial- and final-state parts nearly cancel can be off by a larger one. A member with unlike atoms of an element gives the sort that its note names. Unless the quantity names an element, that atom can be of another element from one member to the next, as the one that binds comes first. Outside metals each face has its own zero, its vacuum level, so a change of binding energy between faces includes that of their potentials, and spectra wouldn't show it as it stands. Members can differ in their site and coverage, and their own records have the known errors."], "members": [{"member": "bare α-Al₂O₃(0001)", "note": "1s of N in SiH(NMe2)3, bonded to 2 C and Si, and to Al of the surface; its sort is unchecked against measurements", "r²SCAN": 405.39, "HSE06": 405.49, "PBEsol": 405.5}, {"member": "hydroxylated α-Al₂O₃(0001), with 15.3 bridging OH per nm²", "note": "1s of N in SiH(NMe2)3 (which has no bond to the surface), bonded to 2 C and Si; its sort is unchecked against measurements", "r²SCAN": 402.78, "HSE06": 402.8, "PBEsol": 402.92}], "agreement": {"margin": 0.1, "all methods": {"on_each_member's_sign": {"agree": 2, "disagree": 0}, "on_each_pair's_order": {"agree": 1, "disagree": 0}}, "HSE06 against r²SCAN": {"on_each_member's_sign": {"agree": 2, "disagree": 0}, "on_each_pair's_order": {"agree": 1, "disagree": 0}, "mean_difference": 0.06, "mean_absolute_difference_as_percent_of_the_mean_size": 0.0, "mean_absolute_difference_in_changes_between_members_as_percent_of_their_mean_size": 3.1}, "PBEsol against r²SCAN": {"on_each_member's_sign": {"agree": 2, "disagree": 0}, "on_each_pair's_order": {"agree": 1, "disagree": 0}, "mean_difference": 0.125, "mean_absolute_difference_as_percent_of_the_mean_size": 0.0, "mean_absolute_difference_in_changes_between_members_as_percent_of_their_mean_size": 1.1}}}, {"quantity": "shift from free SiH(NMe2)3's N bonded to 2 C and Si, in eV", "methods_and_checks": ["Plane-wave PAW DFT in VASP 6.6.1, as the difference of total energies with and without a core hole, corrected on a surface for the hole's periodic images. Each functional takes the same structure, which r²SCAN+rVV10 in our DFT code relaxed, mostly from a learned potential's proposal. Each element's binding energies are tied to one measured line, so the functionals' agreement on their size shows little, and it's their changes between members that test them. The runs have a frozen core, and on our test molecules r²SCAN's 2p shifts of Al, Si, P and S were on average 6 to 7% larger than all-electron PySCF's, by up to 0.6 eV, and some metals' were off by as large a share or more. A small shift whose initial- and final-state parts nearly cancel can be off by a larger one. A member with unlike atoms of an element gives the sort that its note names. Unless the quantity names an element, that atom can be of another element from one member to the next, as the one that binds comes first. Outside metals each face has its own zero, its vacuum level, so a change of binding energy between faces includes that of their potentials, and spectra wouldn't show it as it stands. Members can differ in their site and coverage, and their own records have the known errors."], "members": [{"member": "bare α-Al₂O₃(0001)", "note": "1s of N in SiH(NMe2)3, bonded to 2 C and Si, and to Al of the surface; counted from free SiH(NMe2)3's N bonded to 2 C and Si; its sort is unchecked against measurements", "r²SCAN": 1.65, "HSE06": 1.71, "PBEsol": 1.6}, {"member": "hydroxylated α-Al₂O₃(0001), with 15.3 bridging OH per nm²", "note": "1s of N in SiH(NMe2)3 (which has no bond to the surface), bonded to 2 C and Si; counted from free SiH(NMe2)3's N bonded to 2 C and Si; its sort is unchecked against measurements", "r²SCAN": -0.96, "HSE06": -0.99, "PBEsol": -0.99}], "agreement": {"margin": 0.1, "all methods": {"on_each_member's_sign": {"agree": 2, "disagree": 0}, "on_each_pair's_order": {"agree": 1, "disagree": 0}}, "HSE06 against r²SCAN": {"on_each_member's_sign": {"agree": 2, "disagree": 0}, "on_each_pair's_order": {"agree": 1, "disagree": 0}, "mean_difference": 0.015, "mean_absolute_difference_as_percent_of_the_mean_size": 3.4, "mean_absolute_difference_in_changes_between_members_as_percent_of_their_mean_size": 3.4}, "PBEsol against r²SCAN": {"on_each_member's_sign": {"agree": 2, "disagree": 0}, "on_each_pair's_order": {"agree": 1, "disagree": 0}, "mean_difference": -0.04, "mean_absolute_difference_as_percent_of_the_mean_size": 3.1, "mean_absolute_difference_in_changes_between_members_as_percent_of_their_mean_size": 0.8}}}, {"quantity": "C 1s binding energy from the clean face's vacuum level, in eV", "methods_and_checks": ["Plane-wave PAW DFT in VASP 6.6.1, as the difference of total energies with and without a core hole, corrected on a surface for the hole's periodic images. Each functional takes the same structure, which r²SCAN+rVV10 in our DFT code relaxed, mostly from a learned potential's proposal. Each element's binding energies are tied to one measured line, so the functionals' agreement on their size shows little, and it's their changes between members that test them. The runs have a frozen core, and on our test molecules r²SCAN's 2p shifts of Al, Si, P and S were on average 6 to 7% larger than all-electron PySCF's, by up to 0.6 eV, and some metals' were off by as large a share or more. A small shift whose initial- and final-state parts nearly cancel can be off by a larger one. A member with unlike atoms of an element gives the sort that its note names. Unless the quantity names an element, that atom can be of another element from one member to the next, as the one that binds comes first. Outside metals each face has its own zero, its vacuum level, so a change of binding energy between faces includes that of their potentials, and spectra wouldn't show it as it stands. Members can differ in their site and coverage, and their own records have the known errors."], "members": [{"member": "bare α-Al₂O₃(0001)", "note": "1s of C in SiH(NMe2)3, bonded to 3 H and N; its sort is unchecked against measurements", "r²SCAN": 291.49, "HSE06": 291.53, "PBEsol": 291.43}, {"member": "hydroxylated α-Al₂O₃(0001), with 15.3 bridging OH per nm²", "note": "1s of C in SiH(NMe2)3 (which has no bond to the surface), bonded to 3 H and N; its sort is unchecked against measurements", "r²SCAN": 289.74, "HSE06": 289.75, "PBEsol": 289.71}], "agreement": {"margin": 0.1, "all methods": {"on_each_member's_sign": {"agree": 2, "disagree": 0}, "on_each_pair's_order": {"agree": 1, "disagree": 0}}, "HSE06 against r²SCAN": {"on_each_member's_sign": {"agree": 2, "disagree": 0}, "on_each_pair's_order": {"agree": 1, "disagree": 0}, "mean_difference": 0.025, "mean_absolute_difference_as_percent_of_the_mean_size": 0.0, "mean_absolute_difference_in_changes_between_members_as_percent_of_their_mean_size": 1.7}, "PBEsol against r²SCAN": {"on_each_member's_sign": {"agree": 2, "disagree": 0}, "on_each_pair's_order": {"agree": 1, "disagree": 0}, "mean_difference": -0.045, "mean_absolute_difference_as_percent_of_the_mean_size": 0.0, "mean_absolute_difference_in_changes_between_members_as_percent_of_their_mean_size": 1.7}}}, {"quantity": "shift from free SiH(NMe2)3's C bonded to 3 H and N, in eV", "methods_and_checks": ["Plane-wave PAW DFT in VASP 6.6.1, as the difference of total energies with and without a core hole, corrected on a surface for the hole's periodic images. Each functional takes the same structure, which r²SCAN+rVV10 in our DFT code relaxed, mostly from a learned potential's proposal. Each element's binding energies are tied to one measured line, so the functionals' agreement on their size shows little, and it's their changes between members that test them. The runs have a frozen core, and on our test molecules r²SCAN's 2p shifts of Al, Si, P and S were on average 6 to 7% larger than all-electron PySCF's, by up to 0.6 eV, and some metals' were off by as large a share or more. A small shift whose initial- and final-state parts nearly cancel can be off by a larger one. A member with unlike atoms of an element gives the sort that its note names. Unless the quantity names an element, that atom can be of another element from one member to the next, as the one that binds comes first. Outside metals each face has its own zero, its vacuum level, so a change of binding energy between faces includes that of their potentials, and spectra wouldn't show it as it stands. Members can differ in their site and coverage, and their own records have the known errors."], "members": [{"member": "bare α-Al₂O₃(0001)", "note": "1s of C in SiH(NMe2)3, bonded to 3 H and N; counted from free SiH(NMe2)3's C bonded to 3 H and N; its sort is unchecked against measurements", "r²SCAN": 0.36, "HSE06": 0.39, "PBEsol": 0.31}, {"member": "hydroxylated α-Al₂O₃(0001), with 15.3 bridging OH per nm²", "note": "1s of C in SiH(NMe2)3 (which has no bond to the surface), bonded to 3 H and N; counted from free SiH(NMe2)3's C bonded to 3 H and N; its sort is unchecked against measurements", "r²SCAN": -1.39, "HSE06": -1.39, "PBEsol": -1.41}], "agreement": {"margin": 0.1, "all methods": {"on_each_member's_sign": {"agree": 2, "disagree": 0}, "on_each_pair's_order": {"agree": 1, "disagree": 0}}, "HSE06 against r²SCAN": {"on_each_member's_sign": {"agree": 2, "disagree": 0}, "on_each_pair's_order": {"agree": 1, "disagree": 0}, "mean_difference": 0.015, "mean_absolute_difference_as_percent_of_the_mean_size": 1.7, "mean_absolute_difference_in_changes_between_members_as_percent_of_their_mean_size": 1.7}, "PBEsol against r²SCAN": {"on_each_member's_sign": {"agree": 2, "disagree": 0}, "on_each_pair's_order": {"agree": 1, "disagree": 0}, "mean_difference": -0.035, "mean_absolute_difference_as_percent_of_the_mean_size": 4.0, "mean_absolute_difference_in_changes_between_members_as_percent_of_their_mean_size": 1.7}}}]}